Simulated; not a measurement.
{"formula": "PtAg3", "space_group": "C2/m", "property": "plasma frequency and Fermi velocity", "method": {"name": "r²SCAN", "program": "The DFT code and BoltzTraP2 26.3.1", "known_error": "In our tests on 28 metals, its plasma frequencies missed the measured ones by 13% in the median and were mostly too high, most of all in the magnets Fe and FeSn, at 1.7 and 2.6 times the measured."}, "notes": ["BoltzTraP2 interpolated the bands from 900 irreducible k-points. The sums over the Fermi surface are at 300 K, without spin–orbit coupling. The plasma frequency is Drude's, unscreened. All electrons are taken to have one mean free path λ, which isn't calculated. Correlations that make electrons heavier are left out."], "structure": {"cell": {"a": 9.519, "b": 2.852, "c": 4.972, "beta": 99.87}, "sites": [["Pt", "2a", 0, 0, 0], ["Ag", "2d", 0, 0.5, 0.5], ["Ag", "4i", 0.2531, 0, 0.7534]], "relaxed_in": "r²SCAN", "starting_structure": "a calculated one from the Alexandria database"}, "values": {"plasma_frequency_eV": 6.61, "rms_fermi_velocity_1e5_m_per_s": 9.34, "resistivity_times_mean_free_path_1e-16_ohm_m2": 10.8, "lowest_plasma_frequency_eV": 6.11, "highest_plasma_frequency_eV": 7.16, "resistivity_times_mean_free_path_along_best_axis_1e-16_ohm_m2": 8.59, "resistivity_times_mean_free_path_along_worst_axis_1e-16_ohm_m2": 13.2}, "ground_state": {"method": "r²SCAN", "program": "dft", "energy_above_hull_meV_per_atom": 19, "magnetic_order": "none"}, "notes_on_the_results": {"notes": ["The plasma frequency is 7.16 eV along b, 6.51 normal to the bc plane and 6.11 along c, with a root mean square of 6.61. On their own k-mesh, these sums have 0.32 states per eV and atom at the Fermi level.", "The resistivity times λ is 8.59 × 10⁻¹⁶ Ω m² along b, 11.8 normal to the bc plane and 13.2 along c, with a harmonic mean of 10.8."]}, "run_times": {"this_property": ["r²SCAN single point with band energies, 2 runs (4 atoms, 756 k-points): 11 s (bands at 320 k-points) and 17 s (bands at 282 k-points) on 4 vCPUs.", "r²SCAN single point with band energies (4 atoms, 756 k-points, bands at 900 k-points): 8 s on 16 vCPUs (Intel Xeon).", "BoltzTraP2, band interpolation and Boltzmann transport, 2 runs (4 atoms, 5 bands): 15 s (282 irreducible k-points) and 16 s (900 irreducible k-points) on 4 vCPUs (AMD EPYC).", "Together these used 6.1 vCPU-minutes."]}}